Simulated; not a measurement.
{"formula": "SrMgIn2", "space_group": "Pnma", "property": "plasma frequency and Fermi velocity", "method": {"name": "r²SCAN", "program": "The DFT code and BoltzTraP2 26.3.1", "known_error": "In our tests on 28 metals, its plasma frequencies missed the measured ones by 13% in the median and were mostly too high, most of all in the magnets Fe and FeSn, at 1.7 and 2.6 times the measured."}, "notes": ["BoltzTraP2 interpolated the bands from 1458 irreducible k-points. The sums over the Fermi surface are at 300 K, without spin–orbit coupling. The plasma frequency is Drude's, unscreened. All electrons are taken to have one mean free path λ, which isn't calculated. Correlations that make electrons heavier are left out."], "structure": {"cell": {"a": 7.824, "b": 4.928, "c": 11.583}, "sites": [["Sr", "4c", 0.214, 0.25, 0.1714], ["Mg", "4c", 0.4549, 0.25, 0.9013], ["In", "4c", 0.0726, 0.25, 0.8501], ["In", "4c", 0.2812, 0.25, 0.4641]], "relaxed_in": "r²SCAN", "starting_structure": "a calculated one from the Alexandria database"}, "values": {"plasma_frequency_eV": 2.52, "rms_fermi_velocity_1e5_m_per_s": 4.57, "resistivity_times_mean_free_path_1e-16_ohm_m2": 39.0, "lowest_plasma_frequency_eV": 2.16, "highest_plasma_frequency_eV": 2.7, "resistivity_times_mean_free_path_along_best_axis_1e-16_ohm_m2": 35.5, "resistivity_times_mean_free_path_along_worst_axis_1e-16_ohm_m2": 46.8}, "ground_state": {"method": "r²SCAN", "program": "dft", "energy_above_hull_meV_per_atom": 25, "magnetic_order": "none"}, "notes_on_the_results": {"notes": ["The plasma frequency is 2.70 eV along a, 2.65 along b and 2.16 along c, with a root mean square of 2.52. On their own k-mesh, these sums have 0.32 states per eV and atom at the Fermi level.", "The resistivity times λ is 35.5 × 10⁻¹⁶ Ω m² along b, 36.4 along a and 46.8 along c, with a harmonic mean of 39.0."]}, "run_times": {"this_property": ["r²SCAN single point with band energies, 9 runs (16 atoms, 96 k-points): from 15 s (bands at 40 k-points) to 2.1 min (bands at 1,458 k-points) on 16 vCPUs (AMD EPYC), summing to 7.1 min.", "BoltzTraP2, band interpolation and Boltzmann transport, 5 runs (16 atoms, 8 bands): from 3 s (40 irreducible k-points) to 12 s (1,458 irreducible k-points) on 4 vCPUs (Intel Xeon), summing to 26 s.", "Together these used 1.9 vCPU-hours."]}}